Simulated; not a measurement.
{"formula": "BeS", "space_group": "R3m", "property": "refractive index and optical absorption", "method": {"name": "r²SCAN by independent particles, moved to HSE06's gap, without excitons, local fields, phonons or spin–orbit coupling", "program": "dft", "known_error": "In our tests on 54 crystals with direct gaps over 1.2 eV, it missed the refractive index measured below the gap by 3% on average, while Abbe numbers were about a quarter too high, and absorption near the edge was often only half the measured."}, "notes": ["Coordinates of k are in the reciprocal axes of the conventional cell.", "The remaining notes are on the crystal's structure and ground state.", "The gap in r²SCAN is typically 20 to 30% too narrow, by our tests."], "values": {"refractive_index_at_long_wavelengths": 2.22, "electronic_permittivity": 4.93, "refractive_index_at_589_nm": 2.28, "birefringence_at_long_wavelengths": 0.003, "birefringence_at_589_nm": 0.003, "abbe_number": 33, "onset_of_direct_absorption_at_1_per_μm_eV": 6.16, "onset_above_band_gap_eV": 2.06, "onset_of_direct_absorption_at_10_per_μm_eV": 6.76, "direct_absorption_at_589_nm_per_μm": 0, "efficiency_of_an_ideal_solar_cell_0.5_μm_thick_by_direct_absorption_percent": 0.0}, "structure": {"cell": {"a": 3.442, "c": 168.76}, "sites": [["Be", "3a", 0, 0, 0], ["Be", "3a", 0, 0, 0.0334], ["Be", "3a", 0, 0, 0.0668], ["Be", "3a", 0, 0, 0.1168], ["Be", "3a", 0, 0, 0.1668], ["Be", "3a", 0, 0, 0.2167], ["Be", "3a", 0, 0, 0.2667], ["Be", "3a", 0, 0, 0.3167], ["Be", "3a", 0, 0, 0.3834], ["Be", "3a", 0, 0, 0.4335], ["Be", "3a", 0, 0, 0.4834], ["Be", "3a", 0, 0, 0.5334], ["Be", "3a", 0, 0, 0.5834], ["Be", "3a", 0, 0, 0.6334], ["Be", "3a", 0, 0, 0.6834], ["Be", "3a", 0, 0, 0.7501], ["Be", "3a", 0, 0, 0.8001], ["Be", "3a", 0, 0, 0.8501], ["Be", "3a", 0, 0, 0.9001], ["Be", "3a", 0, 0, 0.95], ["S", "3a", 0, 0, 0.0125], ["S", "3a", 0, 0, 0.0459], ["S", "3a", 0, 0, 0.0793], ["S", "3a", 0, 0, 0.1293], ["S", "3a", 0, 0, 0.1793], ["S", "3a", 0, 0, 0.2292], ["S", "3a", 0, 0, 0.2792], ["S", "3a", 0, 0, 0.3292], ["S", "3a", 0, 0, 0.396], ["S", "3a", 0, 0, 0.446], ["S", "3a", 0, 0, 0.4959], ["S", "3a", 0, 0, 0.5459], ["S", "3a", 0, 0, 0.5959], ["S", "3a", 0, 0, 0.6458], ["S", "3a", 0, 0, 0.6959], ["S", "3a", 0, 0, 0.7626], ["S", "3a", 0, 0, 0.8126], ["S", "3a", 0, 0, 0.8626], ["S", "3a", 0, 0, 0.9126], ["S", "3a", 0, 0, 0.9625]], "relaxed_in": "r²SCAN", "starting_structure": "a guess, made by putting other elements into another crystal's structure, and relaxing or resizing it with learned potentials"}, "ground_state": {"method": "r²SCAN", "program": "dft", "energy_above_hull_meV_per_atom": 0, "magnetic_order": "none"}, "notes_on_the_results": {"notes": ["Every transition is moved up by 0.56 eV, which makes the least direct gap 5.22 eV, as in HSE06. The band gap in HSE06 is 4.10 eV, and without phonons nothing is absorbed between the two.", "The transition across r²SCAN's least direct gap, at the zone-boundary point k = (0, 0.5, 1), is forbidden or nearly so: its Kane energy 2|p|²/m is under 0.01 eV. The first transition at that point whose mean Kane energy is 1 eV or more lies 1.63 eV higher.", "Direct absorption that is under 1 per μm, but can still matter in a thick piece, begins at the least direct gap of 5.22 eV.", "Some polarisation reaches 1 per μm at 6.04 eV, and at 6.37 eV all of them do, a spread of 0.34 eV. By axis, it is first reached at 6.37 eV across c and 6.04 eV along c.", "Up to 12 eV, the mean ε₂, smoothed, has a peak of 21 at 8.1 eV.", "The onsets share the error of HSE06's gap. In our tests on crystals other than halides to which it gave 4 to 6 eV, HSE06 missed 14 measured band gaps by 0.4 eV on average, nearly always too narrow, and 28 edges of absorption by as much, either way."]}, "run_times": {"this_property": ["HSE06 single point with band energies (40 atoms, 49 k-points, bands at 1 k-point): 88 s on 32 vCPUs (AMD EPYC).", "r²SCAN single point with independent-particle optics, 2 runs (40 atoms, 64 k-points): 27 s (1 k-point for the optics, 76 empty bands) and 6.1 min (122 empty bands) on 16 vCPUs.", "Together these used 2.5 vCPU-hours."]}}